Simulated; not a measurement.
{"formula": "BiScO3", "space_group": "P2_1/c", "property": "relaxed structure and formation energy", "method": {"name": "r²SCAN", "program": "dft", "known_error": "On oxides and halides in our tests, it missed measured formation enthalpies by 0.07 eV per atom and volumes by 1% on average. Its competing phases and elements may have used any of our builds. Put on one zero, their energies agreed within 0.13 meV per atom in nine of ten, but about one magnetic run in fifty ended in another state."}, "notes": ["A learned potential took the relaxation's first steps, and DFT finished it. No distortion of lower symmetry was looked for, except any that an order of spins or orbitals brings, so the crystal may be unstable against one.", "The values with spin–orbit coupling rest on a further run, with no atom moved. All the others leave it out. In our tests on four compounds of Pb, formation energies lay 0.12 eV per atom below measured enthalpies on average without the coupling, and 0.03 below with it.", "The hull is built from a list of measured and predicted phases of these elements, in the same method. Most of those were relaxed by a learned potential and then loosely by DFT, which in a few left the potential's cell as it was.", "In our tests the cohesive energies of 22 transition metals missed by 0.4 eV per atom on average, and a compound carries its elements' errors in proportion.", "Without spin–orbit coupling, which lowers free atoms of Tl, Pb, Bi and Po, the cohesive energy is too high.", "A label such as O1 counts that element's sites, in the structure's order.", "The formation energy is relative to rhombohedral Bi, hcp Sc (ferromagnetic in r²SCAN, unlike the real metal; the moments lower that metal by about 40 meV per Sc atom) and O₂ molecules.", "With spin–orbit coupling a gap in r²SCAN is usually too narrow, so it needn't be nearer the real one than the gap without."], "values": {"formation_energy_eV_per_atom": -2.514, "energy_above_hull_meV_per_atom": 57, "cohesive_energy_eV_per_atom": 5.48, "band_gap_eV": 3.17, "gap_is_direct": false, "least_direct_gap_eV": 3.28, "density_g_per_cm3": 7.16, "volume_Å3_per_atom": 14.0, "magnetic_order": "none", "formation_energy_with_spin_orbit_eV_per_atom": -2.427, "band_gap_with_spin_orbit_eV": 2.96, "least_direct_gap_with_spin_orbit_eV": 3.06, "dimensions_of_bonding": 3, "is_polar": false, "nearest_neighbours_Å": {"Sc–O": 2.05, "Bi–O": 2.14}, "neighbours": {"Bi": "5 O at 2.14 to 2.53 Å", "Sc": "6 O at 2.05 to 2.16 Å [ScO₆ octahedron, angles 79 to 104°]", "O1": "1 Sc at 2.05 Å and 2 Bi at 2.14 and 2.30 Å", "O2": "2 Sc at 2.12 and 2.16 Å and 2 Bi at 2.20 and 2.53 Å", "O3": "3 Sc (1 at 2.13, 1 at 2.15 and 1 at 2.16 Å) and 1 Bi at 2.47 Å"}, "shortest_distances_of_other_pairs_Å": {"Sc–Sc": 3.14, "Bi–Sc": 3.32, "Bi–Bi": 3.6}, "lowest_mixture_of_other_formulas": [{"formula": "Bi2O3", "space_group": "P2_1/c", "share_of_atoms": 0.5, "formation_energy_eV_per_atom": -1.284, "structure_is_from": "the Materials Project"}, {"formula": "Sc2O3", "space_group": "Ia-3", "share_of_atoms": 0.5, "formation_energy_eV_per_atom": -3.857, "structure_is_from": "the Materials Project"}], "energy_above_that_mixture_meV_per_atom": 57}, "measured": ["Measured on ScBiO3 (C2): volume 13.73 Å³/atom (diffraction)."], "structure": {"cell": {"a": 6.638, "b": 5.567, "c": 7.676, "beta": 99.14}, "sites": [["Bi", "4e", 0.1436, 0.2184, 0.142], ["Sc", "4e", 0.4257, 0.7434, 0.0707], ["O", "4e", 0.1297, 0.6558, 0.5783], ["O", "4e", 0.2898, 0.0796, 0.4495], ["O", "4e", 0.4953, 0.5939, 0.3317]], "relaxed_in": "r²SCAN", "before_relaxation": {"source": "a calculated one from the Alexandria database", "space_group": "P2_1/c", "cell": {"a": 6.676, "b": 5.65, "c": 7.709, "beta": 98.89}, "sites": [["Bi", "4e", 0.1463, 0.2141, 0.146], ["Sc", "4e", 0.4234, 0.7424, 0.0695], ["O", "4e", 0.1262, 0.6615, 0.5818], ["O", "4e", 0.2916, 0.0789, 0.4495], ["O", "4e", 0.4953, 0.5923, 0.3319]]}}, "notes_on_the_results": {"notes": ["Through its 5 O, Bi shares edges with 1 Bi and 3 Sc, and corners with 2 Bi (Bi–O–Bi 109°) and 3 Sc. Through its 6 O, Sc shares edges with 3 Bi and 2 Sc, and corners with 3 Bi and 4 Sc (Sc–O–Sc 126 to 133°).", "Another structure of this formula, one from the Materials Project in space group C2/c, lies 31 meV per atom below the crystal. That structure has a formation energy of −2.545 eV per atom and 13.8 Å³ per atom, and is listed with 20 atoms in its primitive cell. On its own mesh of k-points, that structure's gap is 3.2 eV in r²SCAN.", "No moments survive from a start with parallel spins.", "The band gap is indirect, from a point near k = (0, 0.27, 0) to a point near k = (0.5, 0.37, 0). The least direct gap lies at a point near k = (0.49, 0.34, −0.02). Here k is in the reciprocal axes of the conventional cell.", "Without spin–orbit coupling, a wide gap in r²SCAN of an oxide of Bi is typically within about 10% of the measured edge of absorption."]}, "run_times": {"relaxation_and_ground_state": ["The learned potential PET-MAD, first guess at the structure, which DFT may not use (20 atoms): 14 s on 4 vCPUs (AMD EPYC).", "r²SCAN single point, 2 runs (20 atoms): 9 s (24 k-points) and 21 s (36 k-points, spin-polarised) on 4 vCPUs (AMD EPYC).", "r²SCAN single point (20 atoms, 150 k-points): 11 s on 16 vCPUs (AMD EPYC).", "r²SCAN relaxation (20 atoms, 36 k-points, 7 steps): 11 s on 16 vCPUs (AMD EPYC).", "r²SCAN single point with band energies, 3 runs (20 atoms, 36 k-points): from 10 s (bands at 48 k-points) to 15 s (bands at 96 k-points) on 16 vCPUs (AMD EPYC), summing to 36 s.", "r²SCAN+SOC single point with band energies, 2 runs (20 atoms, 24 k-points): 14 s (bands at 16 k-points) and 15 s (with a search for the band edges over many further k-points) on 16 vCPUs (AMD EPYC).", "Together these used 26 vCPU-minutes."]}}